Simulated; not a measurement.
{"formula": "BeO", "space_group": "P6_3mc", "property": "sound speeds, the Debye temperature, and rough estimates of the thermal conductivity", "method": {"name": "Christoffel's equation for sound, starting from the crystal as relaxed in AM05", "program": "VASP 6.6.1", "run_in": "AM05", "by_quantity": ["Debye temperature, longitudinal speed of sound, transverse speed of sound: AM05, from the elastic constants"], "in_general": "The elastic constants, from strained cells in the ground state's own method, give the speeds and the Debye temperature. Cahill's model gives the conductivity of a glass, and Slack's formula a rough one for the crystal, with no scattering calculated and the anharmonicity guessed from Poisson's ratio. In our test on 51 measured crystals, with r²SCAN's elastic constants, Slack's was typically off by a factor of 2.6, either way. The ground state's own program gives the stresses. Our own scripts fit the elastic constants to them, and apply the published formulas."}, "structure": {"cell": {"a": 2.699, "c": 4.381}, "sites": [["Be", "2b", "1/3", "2/3", 0], ["O", "2b", "1/3", "2/3", 0.3778]], "relaxed_in": "AM05", "starting_structure": "a measured one from the Crystallography Open Database"}, "values": {"longitudinal_sound_speed_of_a_polycrystal_in_km/s": 11.8, "shear_sound_speed_of_a_polycrystal_in_km/s": 7.15, "Debye_mean_of_the_sound_speeds_in_km/s": 7.89, "highest_sound_speed_in_any_direction_in_km/s": 12.5, "lowest_sound_speed_in_any_direction_in_km/s": 6.74, "acoustic_impedance_of_a_polycrystal_in_MRayl": 35.5, "Debye_temperature_from_the_elastic_constants_in_K": 1234, "least_lattice_thermal_conductivity_at_300_K_by_Cahill's_model_in_W/(m_K)": 1.95, "lattice_thermal_conductivity_at_300_K_by_Slack's_formula_in_W/(m_K)": 110.8}, "notes_on_the_results": {"notes": ["Sound, from the elastic constants by VASP's AM05: in a polycrystal 11.80 km/s lengthwise and 7.15 in shear, from a bulk modulus of 213 GPa, a shear modulus of 154 GPa and a density of 3.01 g/cm³. Its acoustic impedance is 35.5 MRayl.", "The three waves' speeds in km/s are 11.98, 7.19 and 6.74 along a; 12.50, 6.74 and 6.74 along c. Over all directions they range from 6.74 to 12.50.", "Debye temperature: 1234 K, from a mean speed of 7.89 km/s, which is over the single crystal's directions and weights the slowest waves most.", "Cahill's model gives 1.95 W/(m K) at 300 K for the conductivity that its lattice would have as a glass, which is roughly the least that it could have.", "Slack's formula gives 110 W/(m K) at 300 K, for 4 atoms in the primitive cell and a Grüneisen parameter of 1.32, which is only guessed from Poisson's ratio, 0.21. No scattering of phonons was calculated."]}, "run_times": {"this_calculation": ["The learned potential PET-OMat, finite-difference Hessian to precondition DFT's relaxation, 4 runs (4 atoms): 9 to 10 s each on 4 vCPUs (AMD EPYC), summing to 38 s.", "VASP, AM05 relaxation in a fixed cell for the elastic constants, 4 runs (4 atoms, 847 k-points): from 9 s (2 steps) to 32 s (3 steps) on 16 vCPUs, summing to 73 s.", "Together these used 22 vCPU-minutes."]}}